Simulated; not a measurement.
{"formula": "C5H3CoN8NaO2", "space_group": "C2/c", "property": "magnetic ground state among collinear orders", "method": {"name": "r²SCAN+rVV10", "program": "dft", "known_error": "On insulators without a U in our tests, it told rightly whether a magnet has a net moment or is an antiferromagnet in 124 of 135, missed measured ordered moments by 0.4 μB on average, and gave an order to 9 of 22 that really have none. Its competing phases and elements may have used any of our builds. Put on one zero, their energies agreed within 0.13 meV per atom in nine of ten, but about one magnetic run in fifty ended in another state."}, "notes": ["The moments are spins alone, and a site's is that within a sphere whose radius is about 0.4 of its atom's shortest bond.", "A label such as O1 counts that element's sites, in the structure's order.", "r²SCAN makes azides too stable beside N₂. So an azide can seem stable though the real one would release energy by giving off N₂.", "Without a U, the gap in r²SCAN+rVV10 of a compound with moments on an open d shell can be several times too narrow."], "caution": "Some of these results are doubtful; see the notes after them.", "values": {"magnetic_order": "antiferromagnetic", "kind_of_order_is_decided_in_this_method": false, "net_moment_μB_per_formula_unit": 0.0, "site_moments_μB": {"Co": [2.45, -2.45], "O1": [0.04, -0.04], "N1": [0.05, -0.05], "N4": [0.03, -0.03]}, "list_of_orders": [{"order": "the ground state's order (spins opposed in none of the Co–Co pairs at 3.37 Å, all at 7.41 Å and all at 8.51 Å)", "energy_meV_per_magnetic_atom": -0.2}, {"order": "spins opposed in none of the Co–Co pairs at 3.37 Å, none at 7.41 Å and all at 8.51 Å", "energy_meV_per_magnetic_atom": -0.2}, {"order": "spins opposed in none of the Co–Co pairs at 3.37 Å, all at 7.41 Å and none at 8.51 Å", "energy_meV_per_magnetic_atom": -0.1}, {"order": "parallel spins", "energy_meV_per_magnetic_atom": 0}, {"order": "spins opposed in all of the Co–Co pairs at 3.37 Å, all at 7.41 Å and all at 8.51 Å", "energy_meV_per_magnetic_atom": 20}]}, "structure": {"cell": {"a": 29.027, "b": 10.595, "c": 6.039, "beta": 96.97}, "sites": [["Na", "8f", 0.2441, 0.0773, 0.1914], ["Co", "8f", 0.1468, 0.4295, 0.7539], ["C", "8f", 0.0412, 0.1425, 0.544], ["C", "8f", 0.0627, 0.2601, 0.576], ["C", "8f", 0.1091, 0.0448, 0.6661], ["C", "8f", 0.1308, 0.1608, 0.7011], ["C", "8f", 0.1806, 0.1762, 0.7944], ["O", "8f", 0.1936, 0.2902, 0.8274], ["O", "8f", 0.2054, 0.0818, 0.8371], ["N", "8f", 0.0396, 0.3568, 0.0655], ["N", "8f", 0.0642, 0.0349, 0.5888], ["N", "8f", 0.0743, 0.4047, 0.047], ["N", "8f", 0.1074, 0.269, 0.6554], ["N", "8f", 0.1112, 0.4534, 0.0261], ["N", "8f", 0.193, 0.4399, 0.4258], ["N", "8f", 0.1922, 0.2269, 0.3175], ["N", "8f", 0.1928, 0.3319, 0.3659], ["H", "8f", 0.0047, 0.1359, 0.4812], ["H", "8f", 0.0434, 0.3464, 0.5376], ["H", "8f", 0.1288, 0.0415, 0.203]], "relaxed_in": "r²SCAN+rVV10", "starting_structure": "a measured one from the Crystallography Open Database"}, "ground_state": {"method": "r²SCAN+rVV10", "program": "dft", "energy_above_hull_meV_per_atom": 310}, "notes_on_the_results": {"notes": ["By their coarse meshes of k-points, the list's energies can be several meV off.", "The magnetic order is undecided, since the lowest states are too close to rank with confidence. One of them has a net moment of 3.0 μB per formula unit, and the values are for another. Spins are parallel out to 6.04 Å, and opposed in all of the Co–Co pairs at 7.41 Å and in all at 8.01 Å. The spins form alternating (100) layers, 6.0 to 8.5 Å apart.", "This is the lowest state found from 16 collinear starts. The list's distances and energies, per Co, are from rougher runs with fewer k-points, on the structure relaxed from parallel spins. With the full k-points, and relaxed only where that promised a gain, this state lies 0.2 meV per Co below parallel spins. Relaxing this order promised next to no gain, so its structure is the one to which the parallel start relaxed. The list leaves out further states, from +10.1 up."]}}